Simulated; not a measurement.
{"formula": "CrBe12", "space_group": "I4/mmm", "property": "magnetic moments under pressure", "method": {"name": "r²SCAN, from cells of slightly less and more volume with the shape and atoms relaxed, at 0 K", "program": "dft", "known_error": "In our tests of r²SCAN on three strongly magnetic metals, the net moment's fall with pressure was within 12% of the measured one in two of them, but three times too small in YFe₂, and in 29 crystals whose d ln m/d ln V was 1 or more, another meta-GGA found no magnetic order in half, and typically differed by a factor of two in the rest."}, "notes": ["The remaining notes are on the crystal's structure and ground state.", "r²SCAN puts the magnetic metals Cr, Fe and Co too low in energy beside many of their compounds, so one that has been made can seem unstable, most of all where that element is among its competing phases.", "r²SCAN can give a metal moments that are too large, or that the real one lacks, and can choose the wrong order."], "values": {"log_moment_slope_with_log_volume": 1.75, "hydrostatic_bulk_modulus_GPa": 120}, "structure": {"cell": {"a": 7.229, "c": 4.118}, "sites": [["Cr", "2a", 0, 0, 0], ["Be", "8f", 0.25, 0.25, 0.25], ["Be", "8i", 0.349, 0, 0], ["Be", "8j", 0.2871, 0.5, 0]], "relaxed_in": "r²SCAN", "starting_structure": "a calculated one from the Materials Project"}, "ground_state": {"method": "r²SCAN", "program": "dft", "energy_above_hull_meV_per_atom": 7, "magnetic_order": "ferromagnetic"}, "notes_on_the_results": {"notes": ["With 2% less and more volume (steps of 0.02 in ln V), and the shape and atoms relaxed, in the same magnetic order, the pressure changes by +2.48 and −2.31 GPa, which is a bulk modulus of 120 GPa. Each 1% of volume changes a by 0.34% and c by 0.32%.", "The integral of the spin density's size, which is 0.26 μB per atom, changes by −3.59% when squeezed and by +3.41% when stretched, so d ln m/d ln V is 1.75. The net moment changes by −0.071 and +0.072 μB per formula unit."]}, "run_times": {"this_property": ["r²SCAN relaxation in a fixed cell, 5 runs (13 atoms, 864 k-points, spin-polarised): from 9 s (1 step) to 13 s (3 steps) on 16 vCPUs (AMD EPYC), summing to 52 s."]}}